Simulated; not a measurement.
{"formula": "UPu2S5", "space_group": "Pnma", "property": "Bader charges", "method": {"name": "r²SCAN, with Bader's analysis of the density", "program": "our DFT code", "known_error": "In our tests on over 100 crystals, our DFT code's and VASP's mean charges of an element differed by 0.01 e in the median, and by about 0.3 e at most, in perchlorates, where our DFT code's match a calculation with all the electrons."}, "notes": ["Sites are numbered by element in the order of the structure's list, and are given only where an element's atoms differ by 0.05 e or more.", "A Bader charge is not an oxidation state: in a salt it's usually smaller, and in an alloy it also counts how the atoms share the space.", "Our own script averages the atoms' charges, and gives any maximum of the density on a bond between two like atoms of a non-metal or metalloid to those atoms.", "Electrons between the atoms, as in an electride, count as an atom's unless the density has a maximum there.", "The values leave out spin–orbit coupling.", "The remaining notes are on the crystal's structure and ground state.", "A partly filled 5f shell has several states in r²SCAN, and a calculation can end in one that is up to 0.1 eV per atom above the lowest, with another gap and another ranking of the magnetic orders.", "The ground state's moments on uranium and plutonium are the spins alone, without the orbital moments that spin–orbit coupling brings. The real moments on uranium and plutonium, and their order, may be quite different, or they may vanish.", "r²SCAN puts the filled 5f levels of uranium and plutonium too high and the empty ones too low, which can close a gap, and then makes its magnetic order unreliable.", "r²SCAN can give a metal moments that are too large, or that the real one lacks, and can choose the wrong order."], "values": {"mean_charges_e": {"U": 2.12, "Pu": 1.82, "S": -1.15}, "charges_of_unlike_sites_e": {"S1": -1.19, "S2": -1.18, "S3": -1.2, "S4": -1.09}, "mean_basin_volumes_Å3": {"U": 18.5, "Pu": 19.9, "S": 23.6}}, "structure": {"cell": {"a": 11.801, "b": 8.042, "c": 7.437}, "sites": [["U", "4c", 0.0095, 0.25, 0.0711], ["Pu", "8d", 0.1753, 0.002, 0.528], ["S", "4c", 0.0015, 0.25, 0.4574], ["S", "4c", 0.1881, 0.25, 0.8345], ["S", "4c", 0.2856, 0.25, 0.3049], ["S", "8d", 0.0965, 0.5425, 0.1648]], "relaxed_in": "r²SCAN", "starting_structure": "a calculated one from the Materials Project"}, "ground_state": {"method": "r²SCAN", "program": "our DFT code", "energy_above_hull_meV_per_atom": 0, "magnetic_order": "ferromagnetic"}, "notes_on_the_results": {"notes": ["The remaining notes are on the crystal's structure and ground state.", "Spin–orbit coupling takes the ground state's density of states at the Fermi level from 0.34 to 0.50 per eV per atom."]}, "run_times": {"this_property": ["Our DFT code, r²SCAN single point with Bader charges (32 atoms, 160 k-points, spin-polarised): 9.8 min on 16 vCPUs (AMD EPYC)."]}}